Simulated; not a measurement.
{"material": "I4/m Zr₅Te₄(100) on P4/mmm MnIr(110)", "family": "joints between two conductors", "design": {"substrate": "MnIr", "film": "Zr5Te4", "fit": 1}, "method": "One abrupt interface between two stoichiometric slabs in vacuum, at 0 K, with the film strained to the substrate. Indices are on the axes of each space group's standard setting. Each crystal was relaxed beforehand in r²SCAN+rVV10 in VASP. The learned potential PET-MAD ranked its faces and endings, and with D3 chose the arrangement, and but for magnetic metals and some other magnets set the film's thinning and inner displacements and each slab's far face, which DFT holds as they are. r²SCAN+rVV10 in our DFT code (PAW, 480 eV, dipole correction) relaxed up to 6 Å on each side of the interface, and the same atoms of each slab alone, for up to three pairs of endings. The values are those of the pair with the highest work of separation less the cost of its two cuts, which is the potential's less what the bare slabs gain in DFT.", "check_against_measurements": {"summary": "The works were compared with published values for 30 pairs. The 6 pairs of solid elements, whose values rest on estimated surface energies, were 0.27 J/m² off (root mean square), but the 24 of a metal on a carbide, nitride or boride, mostly measured as liquid drops and then raised by 28% (the median by which the solid metals' calculated surface energies exceed their liquids' measured surface tensions), were 1.3 J/m² too high on average, and their differences hardly beat predicting none (1.15 against 1.26 J/m²). The work functions of 41 faces, nearly all of elements, were 0.31 eV off, and 0.11 eV too low on average. Works between other compounds, and the distance, are unchecked. About a fifth of the library was added after this comparison: most of its magnets, ordered alloys and semimetals, every crystal of over 24 atoms, and those with Pr, Nd or a noble gas.", "properties": {"work of separation": {"bar": "missed, with an error in a change of 1.18 J/m², against a bar of 0.45 and 1.44 for predicting no change", "least_change_taken_as_resolved": "1.45 J/m²"}, "contact potential": {"bar": "missed, with an error in a change of 0.41 eV, against a bar of 0.30 and 0.82 for predicting no change", "least_change_taken_as_resolved": "0.45 eV"}}}, "warnings": ["r²SCAN often makes a magnetic metal's moments too large, as it may MnIr's.", "Nothing tests how far the two crystals would react in time, or whether this interface could be grown. Other faces, endings or oxygen contents can give very different values."], "substrate": {"formula": "MnIr", "space_group": "P4/mmm", "lattice_lengths_A": [2.728, 2.728, 3.598], "face": "(110)", "cells_in_the_ending": 1, "outer_planes_before_relaxing": "MnIr, MnIr at 1.9 Å", "on_the_relaxed_bare_face": "each element's outermost atom lies at a depth of 0.0 Å for Mn and 0.1 Å for Ir", "bare_work_function_eV": 4.87}, "film": {"formula": "Zr5Te4", "space_group": "I4/m", "lattice_lengths_A": [10.804, 10.804, 3.87], "face": "(100)", "cells_in_the_ending": 1, "outer_planes_before_relaxing": "Te, Zr at 1.0 Å, Zr at 1.6 Å, Te at 2.5 Å", "on_the_relaxed_bare_face": "each element's outermost atom lies at a depth of 0.0 Å for Te and 1.1 Å for Zr", "note": "The lattice lengths are the unstrained crystal's, and the bare levels the strained film's.", "bare_work_function_eV": 3.48}, "fit": "1 cell of Zr₅Te₄(100) on 3 of MnIr(110), with [001] along [1-10], in 41.7 Å² and 63 atoms; the film is strained by −0.1% and −0.3% in the plane and +0.3% along its normal", "values": {"work_of_separation_J_per_m2": 2.26, "shortest_distance_across_A": 2.54, "contact_potential_eV": -1.39}, "standard_errors": {}, "definitions": {"work_of_separation_J_per_m2": "The energy to part the interface into two relaxed slabs, with the film still strained.", "shortest_distance_across_A": "The shortest distance between an atom of the substrate and one of the film.", "contact_potential_eV": "The film's work function less the substrate's, on the bare faces that join."}, "search": ["the learned potential PET-MAD, with D3's dispersion, relaxed 32 placings, and has a work of separation of 2.27 J/m² for this one", "MnIr ends, before relaxing and in one cell of its face, in MnIr, MnIr at 1.9 Å", "Zr₅Te₄ ends, before relaxing and in one cell of its face, in Te, Zr at 1.0 Å, Zr at 1.6 Å, Te at 2.5 Å", "MnIr's (110) is (100) on the fcc-like axes that are often used for it", "the potential has no spin, and was given V in place of Mn", "in the search, magnetic MnIr kept its bulk's structure throughout"], "other_endings": [], "bonding": "shortest distance across 2.54 Å (Zr–Ir, the film's atom first); contacts within 1.17 times their covalent radii and 0.7 Å of both atoms' shortest: Zr–Ir 9.6 per nm² at 2.54–3.14 Å, Te–Ir 4.8 per nm² at 2.65 Å, Te–Mn 4.8 per nm² at 2.70–2.71 Å, Zr–Mn 9.6 per nm² at 3.02–3.04 Å", "magnetism": ["bulk MnIr is antiferromagnetic, with 3.4 µB on Mn, which came lowest from 6 collinear starts in VASP's r²SCAN before it was relaxed, by 252 meV for each magnetic atom; longer and non-collinear orders weren't tried, and the real crystal's may differ", "in our DFT code's spheres, which differ from VASP's, its magnetic atoms nearest the interface have 3.4 to 4.0 µB on Mn, against 3.9 µB on Mn at the bare face; inside the slab they have 3.4 µB on Mn", "MnIr's cells are counted as magnetic ones, and its slab's moments needn't cancel", "with spins started as in the bulk, the joined cell has −1.2 µB, and its parts 0.3"], "moments_of_the_structures_atoms_bohr_magnetons": [0.08, -3.86, 3.51, 0.11, -0.0, -3.37, 3.42, -0.02, -0.03, -3.45, 3.4, 0.05, 0.08, -3.86, 3.51, 0.1, 0.03, -3.38, 3.43, -0.04, -0.07, -3.51, 3.44, 0.09, 0.08, -3.86, 3.51, 0.1, 0.02, -3.37, 3.42, -0.04, -0.07, -3.54, 3.96, 0.06, -0.01, -0.2, -0.26, -0.0, -0.07, -0.0, 0.08, 0.06, -0.0, -0.0, -0.0, 0.02, -0.0, 0.02, -0.0, -0.0, 0.03, 0.0, -0.0, -0.05, -0.02, 0.0, -0.11, 0.0, -0.17, -0.12, 0.01], "structure": {"cell_A": [[0.0, 3.858, 0.0], [-10.795, 0.0, 0.0], [0.0, 0.0, 43.2]], "symbols": "Ir Mn Mn Ir Ir Mn Mn Ir Ir Mn Mn Ir Ir Mn Mn Ir Ir Mn Mn Ir Ir Mn Mn Ir Ir Mn Mn Ir Ir Mn Mn Ir Ir Mn Mn Ir Te Zr Zr Te Zr Te Zr Zr Te Te Zr Zr Te Zr Te Zr Zr Te Te Zr Zr Te Zr Te Zr Zr Te", "substrate_atoms": 36, "positions_from_the_learned_potential_A": [[-5.4, 0.0, 7.61], [-7.2, 1.93, 7.61], [-7.2, 0.0, 9.54], [-5.4, 1.93, 9.54], [-5.4, 0.0, 11.47], [-7.2, 1.93, 11.47], [-7.2, 0.0, 13.4], [-5.4, 1.93, 13.4], [-5.4, 0.0, 15.33], [-7.2, 1.93, 15.33], [-7.2, 0.0, 17.26], [-5.4, 1.93, 17.26], [-1.8, 0.0, 7.61], [-3.6, 1.93, 7.61], [-3.6, 0.0, 9.54], [-1.8, 1.93, 9.54], [-1.8, 0.0, 11.47], [-3.6, 1.93, 11.47], [-3.6, 0.0, 13.4], [-1.8, 1.93, 13.4], [-1.8, 0.0, 15.33], [-3.6, 1.93, 15.33], [-3.6, 0.0, 17.26], [-1.8, 1.93, 17.26], [-9.0, 0.0, 7.61], [0.0, 1.93, 7.61], [0.0, 0.0, 9.54], [-9.0, 1.93, 9.54], [-9.0, 0.0, 11.47], [0.0, 1.93, 11.47], [0.0, 0.0, 13.4], [-9.0, 1.93, 13.4], [-9.0, 0.0, 15.33], [0.0, 1.93, 15.33], [0.0, 0.0, 17.26], [-9.0, 1.93, 17.26], [-6.63, 3.84, 35.59], [-4.77, 1.91, 34.44], [-7.93, 1.91, 33.81], [-2.99, 3.84, 33.18], [-6.04, 3.84, 32.5], [-9.13, 3.84, 31.99], [-3.95, 1.91, 31.15], [-7.46, 1.91, 30.49], [-1.2, 1.92, 30.15], [-5.45, 3.83, 29.49], [-10.01, 0.01, 29.19], [-2.69, 3.84, 28.55], [-8.39, 1.93, 27.69], [-0.63, 1.92, 27.12], [-3.65, 1.9, 26.55], [-9.37, 3.85, 25.7], [-2.03, 3.82, 25.05], [-6.59, 3.86, 24.76], [-0.07, 1.91, 24.11], [-4.52, 1.92, 23.73], [-8.1, 1.93, 23.19], [-2.95, 3.85, 22.11], [-6.05, 3.85, 21.89], [-9.1, 3.85, 21.19], [-3.16, 1.93, 19.47], [-7.67, 1.93, 19.5], [-5.4, 0.0, 19.24]], "relaxed_positions_A": [[-5.4, 0.0, 7.61], [-7.2, 1.93, 7.61], [-7.2, 0.0, 9.54], [-5.4, 1.93, 9.54], [-5.4, 0.0, 11.47], [-7.2, 1.93, 11.47], [-7.2, -0.0, 13.41], [-5.39, 1.93, 13.41], [-5.38, -0.0, 15.36], [-7.19, 1.93, 15.3], [-7.29, 0.0, 17.13], [-5.4, 1.93, 17.29], [-1.8, 0.0, 7.61], [-3.6, 1.93, 7.61], [-3.6, 0.0, 9.54], [-1.8, 1.93, 9.54], [-1.8, 0.0, 11.47], [-3.6, 1.93, 11.47], [-3.58, -0.0, 13.41], [-1.8, 1.93, 13.41], [-1.76, -0.0, 15.4], [-3.58, 1.93, 15.34], [-3.49, -0.0, 17.23], [-1.83, 1.93, 17.38], [-9.0, 0.0, 7.61], [0.0, 1.93, 7.61], [0.0, 0.0, 9.54], [-9.0, 1.93, 9.54], [-9.0, 0.0, 11.47], [0.0, 1.93, 11.47], [-0.01, -0.0, 13.38], [-9.0, 1.93, 13.4], [-9.05, -0.0, 15.34], [-0.02, 1.93, 15.32], [-0.0, 0.0, 17.46], [-8.99, 1.93, 17.22], [-6.61, 3.85, 35.52], [-4.75, 1.92, 34.38], [-7.91, 1.92, 33.75], [-2.97, 3.85, 33.12], [-6.01, 3.85, 32.44], [-9.11, 3.85, 31.93], [-3.92, 1.92, 31.08], [-7.43, 1.91, 30.42], [-1.17, 1.93, 30.09], [-5.43, 3.84, 29.43], [-9.99, 0.02, 29.13], [-2.67, 3.85, 28.49], [-8.37, 1.94, 27.63], [-0.6, 1.93, 27.06], [-3.63, 1.91, 26.49], [-9.35, 3.86, 25.64], [-2.01, 3.83, 24.99], [-6.57, 3.87, 24.69], [-0.05, 1.92, 24.05], [-4.46, 1.93, 23.63], [-8.1, 1.93, 23.13], [-2.88, 3.85, 22.01], [-6.01, 3.86, 21.8], [-9.1, 3.86, 21.14], [-3.23, 1.93, 19.56], [-7.71, 1.93, 19.41], [-5.43, -0.0, 19.11]], "largest_force_eV_per_A": 0.038}, "run_times": ["structure search with the learned potential PET-MAD and D3 (63 atoms): 109 s on 16 vCPUs (AMD EPYC).", "r²SCAN+rVV10 relaxation of a slab in our DFT code, 3 runs (27 to 63 atoms): 55 to 880 s each on 16 vCPUs (Intel Xeon).", "r²SCAN+rVV10 single point of a slab in our DFT code (63 atoms): 811 s on 60 vCPUs (AMD EPYC).", "r²SCAN+rVV10 single point of a slab in our DFT code, 2 runs (27 to 36 atoms): 40 to 71 s each on 16 vCPUs (Intel Xeon)."]}